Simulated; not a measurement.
{"formula": "BaSrPd4", "space_group": "F-43m", "property": "relaxed structure and formation energy", "method": {"name": "r²SCAN", "program": "dft", "known_error": "On alloys and other crystals with few anions or none in our tests, it missed measured formation enthalpies by 0.05 eV per atom and volumes by 1.5% on average. Its competing phases and elements may have used any of our builds. Put on one zero, their energies agreed within 0.13 meV per atom in nine of ten, but about one magnetic run in fifty ended in another state."}, "notes": ["A learned potential took the relaxation's first steps, and DFT finished it. No distortion of lower symmetry was looked for, except any that an order of spins or orbitals brings, so the crystal may be unstable against one.", "The hull is built from a list of measured and predicted phases of these elements, in the same method. Most of those were relaxed by a learned potential and then loosely by DFT, which in a few left the potential's cell as it was.", "In our tests the cohesive energies of 22 transition metals missed by 0.4 eV per atom on average, and a compound carries its elements' errors in proportion.", "The states at the Fermi level are averaged over about 0.1 eV.", "The formation energy is relative to bcc Ba, fcc Sr (ferromagnetic in r²SCAN, unlike the real metal; the moments lower that metal by about 8 meV per Sr atom) and fcc Pd (ferromagnetic in r²SCAN, unlike the real metal; the moments lower that metal by about 10 meV per Pd atom).", "Our list of phases has no other structure of this formula, so none was compared."], "values": {"formation_energy_eV_per_atom": -0.64, "energy_above_hull_meV_per_atom": 15, "cohesive_energy_eV_per_atom": 4.01, "band_gap_eV": 0.0, "states_at_fermi_level_per_eV_per_atom": 0.26, "unenhanced_sommerfeld_coefficient_mJ_per_K2_per_mol_of_atoms": 0.62, "density_g_per_cm3": 8.64, "volume_Å3_per_atom": 20.85, "magnetic_order": "none", "dimensions_of_bonding": 3, "is_polar": false, "nearest_neighbours_Å": {"Pd–Pd": 2.8, "Ba–Pd": 3.29, "Sr–Pd": 3.29}, "neighbours": {"Ba": "12 Pd at 3.29 Å and 4 Sr at 3.44 Å", "Sr": "12 Pd at 3.29 Å and 4 Ba at 3.44 Å", "Pd": "6 Pd (3 at 2.80 and 3 at 2.81 Å), 3 Sr at 3.29 Å and 3 Ba at 3.29 Å [icosahedron]"}, "lowest_mixture_of_other_formulas": [{"formula": "BaPd2", "space_group": "Fd-3m", "share_of_atoms": 0.5, "formation_energy_eV_per_atom": -0.648, "structure_is_from": "the Materials Project"}, {"formula": "SrPd2", "space_group": "Fd-3m", "share_of_atoms": 0.5, "formation_energy_eV_per_atom": -0.661, "structure_is_from": "the Materials Project"}], "energy_above_that_mixture_meV_per_atom": 15}, "structure": {"cell": {"a": 7.939}, "sites": [["Ba", "4a", 0, 0, 0], ["Sr", "4c", 0.25, 0.25, 0.25], ["Pd", "16e", 0.6247, 0.6247, 0.6247]], "relaxed_in": "r²SCAN", "before_relaxation": {"source": "a calculated one from the Alexandria database", "space_group": "F-43m", "cell": {"a": 8.031}, "sites": [["Ba", "4a", 0, 0, 0], ["Sr", "4c", 0.25, 0.25, 0.25], ["Pd", "16e", 0.6247, 0.6247, 0.6247]]}}, "notes_on_the_results": {"notes": ["The relaxed crystal is itself among the listed phases, one from Alexandria.", "No lower state came from starting with parallel spins.", "It has no gap, as the valence and conduction bands overlap, by at least 0.62 eV."]}, "run_times": {"relaxation_and_ground_state": ["The learned potential PET-MAD, first guess at the structure, which DFT may not use (6 atoms): 12 s on 4 vCPUs (Intel Xeon).", "r²SCAN single point, 5 runs (6 atoms): from 6 s (7×7×7 k-mesh, light settings) to 10 s (9×9×9 k-mesh) on 4 vCPUs (Intel Xeon), summing to 42 s.", "r²SCAN relaxation (6 atoms, 7×7×7 k-mesh, 4 steps): 13 s on 4 vCPUs (Intel Xeon).", "r²SCAN single point with band energies, 4 runs (6 atoms, 7×7×7 k-mesh): from 8 s (bands at 18 k-points) to 19 s (bands at 201 k-points) on 4 vCPUs (Intel Xeon), summing to 50 s.", "Together these used 7.8 vCPU-minutes."]}}